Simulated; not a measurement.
{"step": "Al(CH3)3Cl* → Al(CH3)2Cl* + CH3*", "face": "RuAl(110)", "about": "Part of a network of reactions for the thermal atomic layer deposition of RuAl on itself. The slab was cut from the crystal at rev-vdW-DF2's lattice (a = 2.993 Å), and is 6.3 Å thick, with its lowest 50% of atoms held and Al and Ru outermost. In rev-vdW-DF2 its surface energy is 42% above that of the lowest face that was tried, (100), at chemical potentials midway between those of the film's equilibria with its two neighbouring solids. In rev-vdW-DF2's tests of this slab with Cl, CO and an adatom, a finer k-mesh than the energies' moved an energy of adsorption by up to 0.007 eV (0.4%), a wider cell (where the site was the same) by 0.01 eV (0.6%), and more held layers by 0.05 eV (2.7%), where the percentages are of those energies' mean size. The clean slab has no moment in rev-vdW-DF2, but r²SCAN+rVV10 has a magnetic state that is 1 meV an atom lower, which isn't used.", "method": "Plane-wave PAW DFT in our DFT code. rev-vdW-DF2 made the structures and vibrations, from starts that learned potentials proposed, and r²SCAN+rVV10, optB88-vdW and RPBE are single points on those structures. optB88-vdW is close kin to rev-vdW-DF2, so their agreement shows little, and RPBE has no dispersion, so it binds large fragments too weakly. A star marks what is adsorbed. Each fragment is alone in its cell on a clean face, where a film that grows is crowded and rough. Energies are electronic, with no zero-point energy unless they say so. The slab is Al32Ru32, with its lowest 32 atoms held, in a cell of 1.01 nm² by 25 Å, with a dipole correction. Its k-mesh is 2×2 shifted for structures and 3×3 for energies, which are extrapolated from a Gaussian smearing of 0.2 eV. Each energy had a search for lower electronic states. rev-vdW-DF2's also tested for a magnet, and the other methods have spin only where it found one. Wavenumbers are with the slab held still, so by the reduced mass the stretch of a bond to one of its atoms is too low, by up to about half where that atom is much the lighter. Reactants and products are each at their lowest found, and apart, from runs that aren't among those timed here. For a metal complex that any cycle doses, a whole silane, H2, O2, O3 and N2O, that is only among the forms in which it lands from the gas. Atoms count as bonded within 1.22 times the sum of their covalent radii plus 0.1 Å, and hollows of different stacking aren't told apart.", "search": "The learned potential PET-MAD began 36 scans and 80 guesses with the bonds half made, and refined the lowest, which it also tried at 24 other places. Another learned potential climbed from 32 copies of the lowest tops. DFT tried 2 of the lowest paths, and a lower one may exist. Moves between sites and conformers are taken to be faster than the step. One calculator jumped between all these structures, which is the likely cause of any warning on its trajectory's energy.", "known_errors": ["Against 15 barriers of small molecules on Ru, Rh, Ir and NiAl, derived from measurements (three are those of functionals that match molecular beams, one of them RPBE), the mean absolute error was 0.41 eV (46% of the mean size) in rev-vdW-DF2, 0.50 (55%) in r²SCAN+rVV10, 0.35 (39%) in optB88-vdW and 0.16 (18%) in RPBE. On average rev-vdW-DF2 put the 7 from the gas 0.56 eV (77%) too low, the 5 splittings on the surface 0.29 eV (31%) too low and the 3 recombinations 0.28 eV (22%) too high. In rev-vdW-DF2, 29 differences between them of over 0.2 eV (0.87 on average) were 58% off, and 86% had the right sign. So rev-vdW-DF2 missed our pass mark (0.2 eV and 25%, with differences under 50% off and 85% right in sign). RPBE met it. Trends between faces are barely tested. No measured case had a halogen, a precursor or a large ligand, or was on Mo or a silicide.", "In all 26 whole reactions that were checked against tabulated enthalpies (of metal halides, carbonyls and RuO₄), all four methods put the way from the gaseous precursor to the film too far uphill, by a mean 1.6 to 1.9 eV a molecule (47% to 57% of the mean size). Their spread doesn't show this error, and how it's shared among the steps is unknown.", "A random 162 steps were searched again on PET-MAD alone, about three times as hard and from another seed. In rev-vdW-DF2 its top was over 0.1 eV lower (about 14% of a typical barrier) in 24, and that much higher in 11. Only 10 of the lower ones were converged saddles that lead to the products, and those were at most 0.5 eV lower.", "As a test of the program alone, VASP made r²SCAN+rVV10 single points on the same structures for 1099 steps of smaller fragments without spin. Its barriers differed from our DFT code's by a mean 0.004 eV (0.6% of their mean size), and by at most 0.03."], "outcome": "On the lowest proposed path DFT found no saddle, and its start relaxed straight to the products. The top is no stationary point: DFT relaxed it with its reacting coordinates held where PET-MAD's path was highest, and with springs on any other bond within the adsorbate that was about to part.", "reaction_energy_eV": {"rev-vdW-DF2": -1.2, "r²SCAN+rVV10": -1.35, "optB88-vdW": -1.02, "RPBE": -1.04, "range": "0.33 eV, 29% of their mean size (0.33 eV without RPBE)", "signs": "agree"}, "in_rev-vdW-DF2": {"apart": {"Al(CH3)3Cl*": "H to 1 Ru (×2); Cl to 1 Al and 2 Ru", "Al(CH3)2Cl*": "Al to 1 Al and 2 Ru; C to 1 Ru; Cl to 1 Ru", "CH3*": "C to 1 Al and 2 Ru"}, "along_the_path": {"top": {"eV_against_the_top_on_the_structures_mesh": 0.0, "parting_Al1–C2_Å": 2.81, "bonded": "Al to 1 Al and 2 Ru; C to 2 Ru; H to 1 Ru (×2); C to 1 Ru; Cl to 1 Ru"}, "after": {"eV_against_the_top_on_the_structures_mesh": -0.52, "parting_Al1–C2_Å": 2.9, "bonded": "Al to 2 Al and 2 Ru; C to 2 Ru; H to 1 Ru; Cl to 1 Al and 2 Ru"}}, "at_the_top": {"bonds_to_the_slab_Å": {"Al1–Al(s)": [2.62], "Al1–Ru(s)": [2.81, 3.04], "C2–Ru(s)": [2.2, 2.32], "H5–Ru(s)": [1.85], "C10–Ru(s)": [2.45], "H11–Ru(s)": [2.02], "Cl14–Ru(s)": [2.52]}, "own_bonds_Å": {"C2–H5": 1.19, "Al1–C6": 1.98, "Al1–C10": 2.05, "Al1–Cl14": 2.51}, "bader_charge_e": -0.53, "bader_charges_e": {"Al1": 1.9, "C2": -0.4, "C6": -0.68, "C10": -0.7, "Cl14": -0.7}, "work_function_eV": {"clean": 4.91, "with_it": 4.67}, "d_band_centre_of_the_bonded_atoms_when_clean_eV": -0.83, "largest_move_of_a_slab_atom_Å": 0.34, "wavenumbers_cm-1": "13 65 75 86 122 131 145 162 178 202 211 260 278 288 363 406 493 570 595 615 628 663 691 817 1164 1229 1236 1281 1326 1393 1399 1406 1492 2044 2596 2887 2927 2934 2943 3008 3011 3017", "structure_Å": "Al1 0.00 0.00 2.24; C2 -0.12 2.78 1.86; H3 0.69 2.34 2.47; H4 -1.01 2.85 2.50; H5 0.22 3.92 1.89; C6 -0.92 0.41 3.94; H7 -0.77 -0.43 4.64; H8 -0.54 1.33 4.43; H9 -2.00 0.54 3.78; C10 1.99 -0.36 2.58; H11 2.86 -0.79 2.01; H12 1.81 -1.14 3.34; H13 2.41 0.53 3.07; Cl14 -0.57 -2.44 2.22; Al(s) -0.47 -0.77 -0.21; Ru(s) 2.10 -0.65 0.15; Ru(s) -1.09 1.65 0.24; Ru(s) 0.40 4.17 0.07; Ru(s) 0.43 -3.22 0.04"}}, "notes": ["Past the top further bonds part, to give Al(CH3)2* + CH3* + Cl*, so the path doesn't end at the equation's products, and any backward rate follows only from detailed balance.", "In rev-vdW-DF2, r²SCAN+rVV10, optB88-vdW, RPBE the top lies below the reactants or the products, so the barrier is at least the rise to the higher of those."], "run_times": ["a search for a fragment's poses with the learned potential PET-MAD (78 atoms): 611 s on 16 vCPUs (Intel Xeon).", "a search for a step's saddles with the learned potential PET-MAD (78 atoms): 2,465 s on 16 vCPUs (Intel Xeon).", "rev-vdW-DF2 search for a saddle and its ends in our DFT code, with the learned potential PET-MAD choosing the steps (78 atoms): 991 s on 16 vCPUs (AMD EPYC).", "rev-vdW-DF2 relaxation of a slab in our DFT code (64 atoms): 22 s on 16 vCPUs (AMD EPYC).", "rev-vdW-DF2 single point on a slab in our DFT code, with a search for lower electronic states, 3 runs (64 to 78 atoms): 15 to 615 s each on 16 vCPUs (AMD EPYC, Intel Xeon).", "r²SCAN+rVV10 single point on a slab in our DFT code, with a search for lower electronic states, 2 runs (64 to 78 atoms): 202 to 357 s each on 16 vCPUs (Intel Xeon).", "optB88-vdW single point on a slab in our DFT code, with a search for lower electronic states, 2 runs (64 to 78 atoms): 29 to 33 s each on 16 vCPUs (AMD EPYC).", "RPBE single point on a slab in our DFT code, with a search for lower electronic states, 2 runs (64 to 78 atoms): 24 to 37 s each on 16 vCPUs (AMD EPYC).", "searches for saddles and their ends with a learned potential, and not DFT (78 atoms): 25 s on one shared H100.", "rev-vdW-DF2 force constants of an adsorbate by finite differences in our DFT code, 3 runs (78 atoms): 354 to 861 s each on 16 vCPUs (AMD EPYC, Intel Xeon)."]}